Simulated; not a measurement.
{"material": "amorphous Al₈₈Si₁₂ oxynitride with 50% N", "nominal_atomic_percent": {"Al": 39.15, "N": 27.76, "O": 27.76, "Si": 5.34}, "how_its_cells_were_made": "The learned potential PET-MAD-S 1.6 cooled 6 melts of about 100 atoms (starting temperature 3400 to 4200 K) at 75 to 93 K/ps, with its pressure corrected to DFT's, to 45% of their starting temperature, and then to 300 K in a few ps. VASP, in r²SCAN+rVV10 without spin, then relaxed each glass's atoms and volume at 0 K. Springs kept the hot anions from pairing. So fast a quench leaves more disorder than a real glass has, and the composition may really crystallise or unmix.", "cell": "Number 1 of 6. One cell's values scatter about the glass's.", "atoms_in_the_cell": {"Al": 40, "N": 28, "O": 28, "Si": 5}, "structure": {"method": "A learned potential's quench, last relaxed in r²SCAN+rVV10 by our DFT code.", "cubic_cell_side_angstrom": 10.334, "positions_angstrom": {"Al": [[6.06, 3.97, 8.98], [7.3, 1.79, 9.24], [2.09, 3.74, 9.45], [5.31, 4.87, 3.61], [9.61, 3.58, 8.14], [3.28, 7.91, 9.52], [3.19, 7.2, 2.18], [2.73, 7.12, 5.11], [7.95, 3.93, 1.24], [1.18, 9.16, 6.6], [0.24, 10.15, 3.38], [0.83, 9.98, 0.63], [3.19, 2.68, 2.06], [6.97, 4.03, 6.52], [10.16, 5.5, 10.32], [5.18, 9.76, 0.93], [9.92, 0.7, 8.52], [10.08, 2.36, 0.88], [8.13, 9.44, 7.09], [9.34, 7.82, 1.71], [0.59, 5.78, 3.16], [7.14, 6.43, 0.15], [7.59, 6.13, 3.25], [8.77, 6.55, 7.56], [4.6, 2.56, 5.04], [9.6, 7.92, 4.7], [9.73, 4.75, 5.24], [2.66, 4.16, 4.81], [4.27, 5.25, 0.72], [3.92, 5.47, 7.42], [0.41, 2.81, 3.35], [3.82, 10.23, 5.4], [7.85, 3.22, 3.66], [6.9, 7.26, 5.88], [5.3, 8.22, 3.8], [7.92, 0.91, 1.78], [2.04, 1.8, 7.12], [5.71, 8.11, 8.45], [3.97, 2.0, 10.02], [9.37, 1.8, 5.75]], "N": [[8.63, 7.88, 6.23], [0.94, 4.28, 4.32], [8.05, 2.26, 0.49], [1.78, 8.88, 9.65], [6.99, 9.92, 0.92], [0.1, 2.01, 7.29], [3.89, 3.49, 3.57], [2.33, 5.09, 8.21], [3.93, 0.92, 1.25], [0.27, 3.79, 9.82], [4.29, 8.77, 2.3], [1.59, 9.67, 2.2], [5.81, 5.29, 10.16], [10.18, 9.38, 7.8], [3.4, 3.64, 0.45], [10.01, 5.13, 7.01], [6.15, 6.66, 4.32], [7.7, 3.31, 8.15], [7.37, 7.79, 9.23], [9.34, 3.44, 2.41], [2.02, 6.82, 3.51], [5.32, 0.97, 5.53], [8.49, 3.38, 5.36], [6.91, 4.48, 2.69], [9.3, 6.18, 4.08], [10.32, 6.74, 8.84], [8.04, 0.18, 8.68], [9.56, 8.86, 0.17]], "O": [[4.74, 8.98, 9.7], [2.99, 2.78, 5.96], [8.09, 0.46, 5.79], [0.59, 9.13, 4.97], [4.44, 5.88, 2.38], [5.9, 3.79, 5.1], [1.45, 2.4, 2.01], [0.13, 6.39, 1.49], [2.48, 0.08, 6.62], [3.94, 8.45, 5.1], [6.31, 8.68, 6.9], [2.71, 2.15, 8.73], [1.6, 7.3, 6.62], [8.44, 5.23, 0.09], [5.57, 2.22, 9.37], [9.35, 8.77, 3.17], [6.58, 9.35, 4.13], [5.21, 4.3, 7.5], [7.27, 1.46, 3.47], [3.46, 5.58, 5.66], [3.16, 6.68, 0.44], [7.26, 5.81, 6.91], [7.7, 7.1, 1.74], [9.67, 0.7, 1.98], [0.38, 1.08, 10.03], [0.1, 1.37, 4.39], [3.22, 0.55, 3.88], [4.24, 7.12, 8.11]], "Si": [[1.04, 5.99, 7.64], [7.92, 9.29, 9.97], [0.26, 8.39, 9.16], [6.73, 0.48, 4.76], [3.15, 10.15, 2.44]]}}, "density": {"method": "The volume that VASP's r²SCAN+rVV10 gave after the learned potential's quench.", "known_error": "It was 4% from the measured density (root mean square) in 45 oxide glasses and dense films.", "g_per_cm3": 3.1}, "thermal_conductivity": {"method": "Calculated by the harmonic theory of Allen and Feldman, in r²SCAN+rVV10 without spin, by our plane-wave PAW DFT code. That relaxed the cell's atoms again at its volume, to 0.003 eV/Å, and found its force constants by perturbation theory, at 500 eV and Γ. They were interpolated to 4×4×4 wavevectors, with the long-ranged forces of the Born charges. A mode's diffusivity sums its couplings to the others by the heat flux, and we gave that sum's delta function a Gaussian's standard deviation of 1.6 meV, which is four spacings of the lower half of the modes. The modes have Bose–Einstein statistics, and the structure is frozen at every temperature. Anharmonicity, the long free paths of sound waves, any electrons' heat and a film's interfaces are left out.", "known_error": "It usually reads low, and it failed its check on films. For about 55 bulk oxide glasses at room temperature, it gave a median 0.8 of the measured value, and 0.65 to 1.1 for eight in ten. About a quarter of those were measured as diffusivities, which we multiplied by our own heat capacities. For 19 oxide and nitride films the median was 0.8 too, but that range was 0.5 to 1.6, and it predicted the changes between one laboratory's films no better than assuming none. In–Zn and In–Ga–Zn oxides read 0.45 to 0.75, and no oxide of Hf or Zr could be checked. Other temperatures are nearly unchecked, and the cold values can be much lower still, as Si₃N₄'s was at 100 K.", "cautions": ["Some of these results are doubtful; see the notes after them."], "at_300_k_w_per_m_k": 1.51, "along_x_y_and_z_at_300_k_w_per_m_k": [1.43, 1.57, 1.54], "by_temperature_w_per_m_k": {"100 K": 0.558, "150 K": 0.906, "200 K": 1.17, "250 K": 1.37, "300 K": 1.51, "400 K": 1.7, "500 K": 1.81, "600 K": 1.88}, "notes_on_the_results": {"cautions": ["In this cell, halving or doubling the Gaussian changes the value at 100 K by 16%."]}}, "dielectric_response": {"method": "Perturbation theory in r²SCAN+rVV10 by our DFT code, on a shifted 2×2×2 mesh, with the ions' part from the harmonic modes at Γ. One soft mode can dominate that part in a cell.", "known_error": "These weren't themselves checked against measurements. In 356 oxide cells both constants were a median 2% above those of a method in VASP, whose static constant erred by about 25% against measured oxides. That one was 1.6 to 1.8 times too high for five of nine films with much La or Zr, and only 0.4 to 0.6 of the four highest measured constants, those of Nb₂O₅, SrTa₂O₆, LaLuO₃ and a bismuth borate.", "electronic_dielectric_constant": 3.51, "static_dielectric_constant": 9.01, "mean_born_charges_e": {"Al": 2.68, "N": -2.33, "O": -2.03, "Si": 2.97}}, "run_times": ["r²SCAN+rVV10 relaxation, perturbation theory with a field and Allen–Feldman sums in our DFT code (101 atoms): 280 s on 16 vCPUs (AMD EPYC)."]}